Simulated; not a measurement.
{"formula": "Zr2NiP", "space_group": "Amm2", "property": "Bader charges", "method": {"name": "r²SCAN, with Bader's analysis of the density", "program": "our DFT code", "known_error": "In our tests on over 100 crystals, our DFT code's and VASP's mean charges of an element differed by 0.01 e in the median, and by about 0.3 e at most, in perchlorates, where our DFT code's match a calculation with all the electrons."}, "notes": ["A Bader charge is not an oxidation state: in a salt it's usually smaller, and in an alloy it also counts how the atoms share the space.", "Our own script averages the atoms' charges, and gives any maximum of the density on a bond between two like atoms of a non-metal or metalloid to those atoms.", "Electrons between the atoms, as in an electride, count as an atom's unless the density has a maximum there."], "caution": "The crystal's structure or ground state is in some doubt; see the notes after the results.", "values": {"mean_charges_e": {"Zr": 1.43, "Ni": -1.19, "P": -1.67}, "mean_basin_volumes_Å3": {"Zr": 14.9, "Ni": 16.9, "P": 20.0}}, "structure": {"cell": {"a": 3.668, "b": 3.671, "c": 9.917}, "sites": [["Zr", "2a", 0, 0, 0], ["Zr", "2b", 0.5, 0, 0.2941], ["Ni", "2a", 0, 0, 0.715], ["P", "2b", 0.5, 0, 0.5753]], "relaxed_in": "r²SCAN", "starting_structure": "a calculated one from the Alexandria database"}, "ground_state": {"method": "r²SCAN", "program": "our DFT code", "energy_above_hull_meV_per_atom": 17, "magnetic_order": "none"}, "notes_on_the_results": {"notes": ["The remaining notes are on the crystal's structure and ground state.", "The crystal lies 17 meV per atom above another structure of this formula, one from the Materials Project in space group P2_1/m."]}, "run_times": {"this_property": ["Our DFT code, r²SCAN single point with Bader charges (4 atoms, 3,234 k-points): 53 s on 4 vCPUs (Intel Xeon)."]}}